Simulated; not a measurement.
{"formula": "EuAlTeO6", "space_group": "P312", "property": "orbital make-up of the electronic states", "method": {"name": "r²SCAN, with Löwdin's projections of the states", "program": "our DFT code", "known_error": "In our tests on 61 crystals, our DFT code and VASP agreed within 0.05 eV on a centre and 1 point on a share nine times in ten, but another choice of orbitals often changes a share by 10 to 60% of itself, and typically moves a centre by 0.1 eV, or by 0.3 for an early metal's d and 0.7 for a metal's p."}, "notes": ["Our DFT code projects the states on free atoms' orbitals, made orthogonal by Löwdin's method, and our own script averages over energy, so counts and shares are approximate.", "A shell's centre is the mean energy of the middle 80% of its filled states, over all its element's atoms, and its marks are the means around their 10% and 90% points. Its count includes its share of the bonds, so a formally empty shell has one too.", "What a shell has below the lowest energy that is counted, as in the 2s bands of N, O and F, is left out, so its count can be short.", "Energies are from the valence-band top, and states are counted down to −12 eV, or −17 for Te 5s. A shell may have gaps between its marks, so its centre is a mean and needn't be a level. Weight in a distant band can pull a mark far out, and the centre too.", "The shares of the highest filled and the lowest empty state are means over any states that are degenerate with them. Those within 0.3 eV can differ, since a flatter band nearby can outweigh that state.", "The rest of the states lies in shells that aren't named, such as most elements' outer s, or in no orbital, as between the atoms. Most metals' empty p shells aren't projected on, so their neighbours' counts and shares take in part of that weight.", "The d shell of Eu is wide enough to take in part of the neighbours' states, so its weight in the filled states can be too high.", "These states are calculated without spin–orbit coupling, which would split Eu 4f and Te 5p.", "The remaining notes are on the crystal's structure and ground state.", "r²SCAN puts Eu's filled 4f levels too high, which narrows the gap of a compound of divalent Eu or closes it, and its volume can be 5% too small. It also binds trivalent Eu too weakly, by about 0.6 eV for each Eu atom beyond its usual error, in our test against measurement.", "Beside the open 4f shell of trivalent Ce, Eu or Yb, the gap in r²SCAN usually opens at the 4f levels, and was 4 to 8 times too narrow in our tests on five oxides.", "r²SCAN can choose the wrong magnetic order, or give one to a crystal that really has none."], "caution": "The crystal's structure or ground state is in some doubt; see the notes after the results.", "values": {"filled_shells": {"Eu 5d": {"electrons_per_atom": 1.0, "centre_eV": -2.92, "lower_mark_eV": -5.4, "upper_mark_eV": -1.1}, "Eu 4f": {"electrons_per_atom": 6.2, "centre_eV": -0.91, "lower_mark_eV": -1.7, "upper_mark_eV": -0.2}, "Al 3p": {"electrons_per_atom": 0.6, "centre_eV": -3.65, "lower_mark_eV": -5.5, "upper_mark_eV": -2.0}, "Te 5s": {"electrons_per_atom": 0.7, "centre_eV": -9.09, "lower_mark_eV": -9.4, "upper_mark_eV": -8.6}, "Te 5p": {"electrons_per_atom": 1.3, "centre_eV": -5.23, "lower_mark_eV": -5.7, "upper_mark_eV": -3.8}, "O 2p": {"electrons_per_atom": 5.0, "centre_eV": -2.35, "lower_mark_eV": -5.3, "upper_mark_eV": -0.6}}, "shares_within_0.3_eV_of_the_valence_band_top_percent": {"Eu 4f": 61, "O 2p": 36, "the rest": 2}, "shares_within_0.3_eV_of_the_conduction_band_bottom_percent": {"Eu 4f": 86, "O 2p": 12, "the rest": 2}, "shares_of_the_highest_filled_state_percent": {"Eu 4f": 50, "O 2p": 47, "the rest": 2}, "shares_of_the_lowest_empty_state_percent": {"Eu 4f": 92, "O 2p": 6, "the rest": 1}, "other_spins_edge_below_the_valence_band_top_eV": 0.35, "other_spins_edge_above_the_conduction_band_bottom_eV": 3.44, "top_and_bottom_have_opposite_spins": false}, "structure": {"cell": {"a": 5.038, "c": 5.022}, "sites": [["Eu", "1a", 0, 0, 0], ["Al", "1d", "1/3", "2/3", 0.5], ["Te", "1f", "2/3", "1/3", 0.5], ["O", "6l", 0.002, 0.3706, 0.7113]], "relaxed_in": "r²SCAN", "starting_structure": "a calculated one from the Alexandria database"}, "ground_state": {"method": "r²SCAN", "program": "our DFT code", "energy_above_hull_meV_per_atom": 0, "magnetic_order": "ferromagnetic", "kind_of_order_is_decided_in_this_method": false}, "notes_on_the_results": {"notes": ["The remaining notes are on the crystal's structure and ground state.", "Its Eu has a moment of about 6 μB, which marks it as trivalent, or nearly so. The real trivalent ion has no moment in its ground state, since its orbital moment, which is left out here, cancels its spin. r²SCAN also puts its one empty majority-spin 4f level at or just above the Fermi level, which closes any real gap or makes it far too narrow.", "The magnetic order is undecided, since the lowest states are too close to rank with confidence.", "A distortion to a lower symmetry strains the crystal by up to 0.7% and shifts atoms by up to 0.01 Å, which is averaged out in the structure that is given."]}, "run_times": {"this_property": ["Our DFT code, r²SCAN single point with density of states (9 atoms, 294 k-points, 1,859-point k-mesh for the density of states, spin-polarised): 2.4 min on 16 vCPUs (Intel Xeon)."]}}